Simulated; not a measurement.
{"formula": "Eu2RuRh4B4", "space_group": "Fmmm", "property": "magnetic ground state among collinear orders", "method": {"name": "r²SCAN", "program": "dft", "known_error": "On compounds whose moments are Eu's in our tests, it told rightly whether a magnet has a net moment or is an antiferromagnet in 40 of 65, gave a net moment to 25 of the 51 antiferromagnets, and gave moments to all 6 that have no magnetic order. Its competing phases and elements may have used any of our builds. Put on one zero, their energies agreed within 0.13 meV per atom in nine of ten, but about one magnetic run in fifty ended in another state."}, "notes": ["The moments are spins alone, and a site's is that within a sphere whose radius is about 0.4 of its atom's shortest bond.", "A label such as Rh1 counts that element's sites, in the structure's order.", "The polarisation is averaged over about 0.1 eV.", "Eu's filled 4f levels lie too high, and can add states of one spin at the Fermi level, so the polarisation may be far too large.", "r²SCAN puts Eu's filled 4f levels too high, which narrows the gap of a compound of divalent Eu or closes it, and its volume can be 5% too small. It also binds trivalent Eu too weakly, by about 0.6 eV for each Eu atom beyond its usual error, in our test against measurement.", "r²SCAN can choose the wrong magnetic order in a metal."], "caution": "Some of these results are doubtful; see the notes after them.", "values": {"magnetic_order": "ferromagnetic", "kind_of_order_is_decided_in_this_method": true, "net_moment_μB_per_formula_unit": 13.12, "magnetisation_T": 1.0, "site_moments_μB": {"Eu": 6.65, "Ru": -0.13, "Rh1": -0.1}, "spin_polarisation_at_fermi_level_percent": 47, "list_of_orders": [{"order": "parallel spins", "energy_meV_per_magnetic_atom": 0}, {"order": "spins opposed in none of the Eu–Eu pairs at 3.21 Å, all at 3.64 Å and all at 5.54 Å", "energy_meV_per_magnetic_atom": 6.7}, {"order": "spins opposed in none of the Eu–Eu pairs at 3.21 Å, all at 3.64 Å and none at 5.54 Å", "energy_meV_per_magnetic_atom": 8.8}, {"order": "spins opposed in none of the Eu–Eu pairs at 3.21 Å, half at 3.64 Å and none at 5.54 Å", "energy_meV_per_magnetic_atom": 8.9}, {"order": "spins opposed in all of the Eu–Eu pairs at 3.21 Å, none at 3.64 Å and none at 5.54 Å", "energy_meV_per_magnetic_atom": 11.7}]}, "structure": {"cell": {"a": 5.468, "b": 9.994, "c": 11.203}, "sites": [["Eu", "8i", 0, 0, 0.3569], ["Ru", "4a", 0, 0, 0], ["Rh", "8e", 0.25, 0.25, 0], ["Rh", "8f", 0.25, 0.25, 0.25], ["B", "16m", 0, 0.1592, 0.1298]], "relaxed_in": "r²SCAN", "starting_structure": "a calculated one, made by putting other elements into a structure from the Materials Project or the Crystallography Open Database and relaxing it with the learned potential PET-OMat"}, "ground_state": {"method": "r²SCAN", "program": "dft", "energy_above_hull_meV_per_atom": 9}, "notes_on_the_results": {"notes": ["By their coarse meshes of k-points, the list's energies can be several meV off.", "This is the lowest state found from 11 collinear starts. The list's distances and energies, per Eu, are from rougher runs with fewer k-points, on the structure relaxed from parallel spins. With the two compared states relaxed and with the full k-points, the best other state lies 7.3 meV per Eu higher. The list leaves out further states, from +11.8 up."]}}